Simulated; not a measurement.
{"formula": "CaMoRuP2", "space_group": "I-4m2", "property": "relaxed structure and formation energy", "method": {"name": "r²SCAN", "program": "dft", "known_error": "On compounds other than oxides and halides in our tests, it missed measured formation enthalpies by 0.06 eV per atom and volumes by 1.6% on average. Its competing phases and elements may have used any of our builds. Put on one zero, their energies agreed within 0.13 meV per atom in nine of ten, but about one magnetic run in fifty ended in another state."}, "notes": ["A learned potential took the relaxation's first steps, and DFT finished it. No distortion of lower symmetry was looked for, except any that an order of spins or orbitals brings, so the crystal may be unstable against one.", "The hull is built from a list of measured and predicted phases of these elements, in the same method. Most of those were relaxed by a learned potential and then loosely by DFT, which in a few left the potential's cell as it was.", "In our tests the cohesive energies of 22 transition metals missed by 0.4 eV per atom on average, and a compound carries its elements' errors in proportion.", "The states at the Fermi level are averaged over about 0.1 eV.", "Our list of phases has no other structure of this formula, so none was compared."], "structure": {"cell": {"a": 4.154, "c": 9.721}, "sites": [["Ca", "2a", 0, 0, 0], ["Mo", "2c", 0, 0.5, 0.25], ["Ru", "2d", 0, 0.5, 0.75], ["P", "4e", 0, 0, 0.3666]], "relaxed_in": "r²SCAN", "before_relaxation": {"source": "a calculated one from the Alexandria database", "space_group": "I-4m2", "cell": {"a": 4.184, "c": 9.696}, "sites": [["Ca", "2a", 0, 0, 0], ["Mo", "2c", 0, 0.5, 0.25], ["Ru", "2d", 0, 0.5, 0.75], ["P", "4e", 0, 0, 0.3677]]}}, "values": {"formation_energy_eV_per_atom": -0.814, "energy_above_hull_meV_per_atom": 113, "cohesive_energy_eV_per_atom": 4.97, "band_gap_eV": 0.0, "states_at_fermi_level_per_eV_per_atom": 0.5, "unenhanced_sommerfeld_coefficient_mJ_per_K2_per_mol_of_atoms": 1.19, "density_g_per_cm3": 5.92, "volume_Å3_per_atom": 16.77, "magnetic_order": "none", "dimensions_of_bonding": 3, "is_polar": false, "nearest_neighbours_Å": {"Mo–P": 2.37, "Ru–P": 2.37, "Ca–Mo": 3.2}, "neighbours": {"Ca": "4 Mo at 3.20 Å, 4 Ru at 3.20 Å and 8 P at 3.21 Å [2 more P at 3.56 Å]", "Mo": "4 P at 2.37 Å, 4 Ru at 2.94 Å and 4 Ca at 3.20 Å [MoP₄ tetrahedron, angles 103 to 123°]", "Ru": "4 P at 2.37 Å, 4 Mo at 2.94 Å and 4 Ca at 3.20 Å [RuP₄ tetrahedron, angles 103 to 123°]", "P": "2 Mo at 2.37 Å, 2 Ru at 2.37 Å, 1 P at 2.59 Å and 4 Ca at 3.21 Å"}, "lowest_mixture_of_other_formulas": [{"formula": "CaRu2P2", "space_group": "I4/mmm", "share_of_atoms": 0.5, "formation_energy_eV_per_atom": -1.028, "structure_is_from": "the Materials Project"}, {"formula": "Ca4P3", "space_group": "Pbam", "share_of_atoms": 0.175, "formation_energy_eV_per_atom": -1.341, "structure_is_by_analogy": true}, {"formula": "MoP", "space_group": "P-6m2", "share_of_atoms": 0.175, "formation_energy_eV_per_atom": -0.709, "structure_is_from": "the Materials Project"}, {"formula": "Mo3P", "space_group": "I-42m", "share_of_atoms": 0.15, "formation_energy_eV_per_atom": -0.357, "structure_is_from": "the Materials Project"}], "energy_above_that_mixture_meV_per_atom": 113}, "notes_on_the_results": {"notes": ["Through its 8 P, Ca shares faces with 4 Ca, edges with 4 Ca, 4 Mo and 4 Ru, and corners with 8 Mo and 8 Ru. Through its 4 P, Mo shares edges with 4 Ca and 4 Ru, and corners with 8 Ca and 4 Mo (Mo–P–Mo 123°). Through its 4 P, Ru shares edges with 4 Ca and 4 Mo, and corners with 8 Ca and 4 Ru (Ru–P–Ru 123°).", "The formation energy is relative to fcc Ca, bcc Mo, hcp Ru and black P (measured enthalpies usually start from red P or else from white P, which lies higher).", "No lower state came from starting with parallel or opposed spins."]}, "run_times": {"relaxation_and_ground_state": ["The learned potential PET-MAD, first guess at the structure, which DFT may not use (5 atoms): 10 s on 4 vCPUs (Intel Xeon).", "r²SCAN single point, 11 runs: from 5 s (5 atoms, 432 k-points, light settings) to 23 s (10 atoms, 216 k-points, spin-polarised, light settings) on 4 vCPUs (AMD EPYC), summing to 1.7 min.", "r²SCAN single point (10 atoms, 256 k-points, spin-polarised, light settings): 15 s on 16 vCPUs (AMD EPYC).", "r²SCAN relaxation, 2 runs (5 atoms, 512 k-points, spin-polarised, 7 steps): 14 to 16 s each on 16 vCPUs (AMD EPYC).", "r²SCAN relaxation (5 atoms, 512 k-points, 2 steps): 8 s on 4 vCPUs (AMD EPYC).", "r²SCAN single point with band energies (5 atoms, 512 k-points, bands at 284 k-points): 20 s on 4 vCPUs (AMD EPYC).", "Together these used 21 vCPU-minutes."]}}